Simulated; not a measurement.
{"formula": "In4Sn3O12", "space_group": "P1", "property": "point defect", "of": {"defect": "N on O's site", "site": ["O", "1a", 0.574, 0.105, 0.4609]}, "method": {"name": "r²SCAN supercell at one k-point, searched from several starting structures in PBEsol, relaxed in VASP, given its energies by single points in our DFT code, corrected for its size, and set against HSE06's band edges", "program": "VASP 6.6.1 for the supercells' structures, with our DFT code for their energies, our DFT code for the band edges and the permittivity, and pydefect 0.10.1 for the correction", "known_error": "Twenty-four acceptors' levels were 0.26 eV from measured ones on average, and mostly too deep; formation energies were 0.5 eV off for Schottky and Frenkel pairs, nearly all in halides, and a like calculation of neutral oxygen vacancies was 0.8 eV off. All those tests but the oxygen vacancies' had VASP's energies for the supercells, and not our DFT code's. The cells weren't relaxed again in our DFT code, which would usually change the energies only slightly. A capture's relaxation and emission peak are more sensitive to that."}, "notes": ["No charge more positive than +3 was calculated, though it may reach one, so a level may be missing, and the formation energy too high. Only the nearest neighbours are listed, so longer bonds may be left out. HSE06 often makes so wide a gap too narrow, by a few tenths of an eV or, in the widest, by over 2 eV, so levels may lie further from one edge or both than is given, and one just inside the true gap may be missed. The edges' error also passes into the formation energies of charged states, and of those with a shallow or localised carrier.", "The remaining notes are on the crystal's structure and ground state.", "The gap of an oxide of Zn, Cd, In or tetravalent Sn in r²SCAN is often half the real one."], "caution": "Some of these results are doubtful; see the notes after them.", "structure": {"cell": {"a": 6.184, "b": 6.242, "c": 6.273, "alpha": 99.47, "beta": 99.46, "gamma": 99.46}, "sites": [["In", "1a", 0, 0, 0], ["In", "1a", 0.0924, 0.5525, 0.2547], ["In", "1a", 0.5343, 0.2897, 0.18], ["In", "1a", 0.7058, 0.8153, 0.4666], ["Sn", "1a", 0.2558, 0.0831, 0.5444], ["Sn", "1a", 0.3968, 0.6902, 0.8627], ["Sn", "1a", 0.7922, 0.3746, 0.7243], ["O", "1a", 0.0781, 0.5859, 0.9063], ["O", "1a", 0.2159, 0.2647, 0.294], ["O", "1a", 0.3022, 0.7595, 0.5544], ["O", "1a", 0.3403, 0.0032, 0.9568], ["O", "1a", 0.4521, 0.373, 0.7511], ["O", "1a", 0.478, 0.6252, 0.1739], ["O", "1a", 0.574, 0.105, 0.4609], ["O", "1a", 0.7147, 0.7684, 0.8058], ["O", "1a", 0.8106, 0.2736, 0.0248], ["O", "1a", 0.8144, 0.4975, 0.4479], ["O", "1a", 0.9856, 0.1179, 0.6822], ["O", "1a", 0.9841, 0.8667, 0.2874]], "relaxed_in": "r²SCAN", "starting_structure": "a calculated one from the Materials Project"}, "values": {"host_band_gap_eV": 2.75, "stable_charges": null, "transition_levels": [{"charges": "+3/-1", "above_valence_band_eV": null, "below_conduction_band_eV": null}], "formation_energy_with_fermi_level_at_valence_band_top_eV": {"+3": null, "+2": null, "+1": null, "0": 3.37, "-1": 5.0}, "formation_energy_with_fermi_level_in_mid_gap_eV": null, "growth_for_these_energies": {"favours_the_defect": "most", "chemical_potentials_from_elements_at_0_K_eV": {"N": -1.03, "O": -2.8}, "in_equilibrium_with": ["the phases into which the crystal would decompose, in its place", "N₂ gas at 1000 K and 1 bar", "elemental Sn", "solid In₂O₃ from the Materials Project"]}, "capture_of_a_carrier": {"charge_before": -1, "captures": "hole", "zero_phonon_line_eV": 1.62, "relaxation_energy_eV": null, "mean_phonon_energy_meV": null, "huang_rhys_factor": null, "classical_barrier_to_nonradiative_capture_eV": null, "emission_peak_if_radiative_eV": null, "emission_width_at_300_K_eV": null}}, "ground_state": {"method": "r²SCAN", "program": "our DFT code", "energy_above_hull_meV_per_atom": 40, "magnetic_order": "none"}, "notes_on_the_results": {"notes": ["Charges from +3 to −1 were calculated, in a supercell of 76 atoms whose images lie 9.5 Å apart. There, at one mean-value k-point, away from Γ, VASP relaxed 18 defect structures with PBEsol, and then, with r²SCAN, the best at each charge that the defect held. A relaxation stops, often at its first step in the second functional, once it is predicted to gain under 4 meV more in the first or 8 meV in the second, and that gain is counted. One that runs out of steps may have up to 50 meV left. The size correction (after Kumagai and Oba) uses a static permittivity of 15.9 to 19.7 by axis. Of three sites it is on the one that is lowest at a charge of −1, by 0.18 and 0.20 eV in PBEsol. Its other charges were started only there, and on another site its levels may differ. Of the twelve sites that O has, only three were calculated.", "Aligned by the mean electrostatic potential, HSE06's valence-band top lies 0.78 eV below r²SCAN's, and its conduction-band bottom 0.17 eV above r²SCAN's, whose gap is 1.80 eV with the supercell's settings. These values leave out spin–orbit coupling, which hardly changes the ground state's gap. Unless it is said below, a deep level stays put while those edges move, so its depth changes by that edge's shift.", "The formation energies and levels are from single points in our DFT code with r²SCAN, at the same k-point, on the structures that VASP relaxed: the perfect cell's and the defect's at charges of +3, +2, +1, 0 and −1. The elements' energies are our DFT code's too, as the chemical potentials are. The structures, the spins, the orbitals that decide which states count and the relaxation that follows a capture are VASP's. So are r²SCAN's own gap and band edges above, and the energy by which the perfect crystal traps a carrier, which therefore compares only roughly with the energies here.", "At a charge of −1, it has 2 In at 2.08 to 2.19 Å, 2 Sn at 2.08 to 2.14 Å and 1 O at 2.65 Å, where O had 2 In at 2.11 to 2.26 Å, 2 Sn at 2.11 to 2.23 Å and 1 O at 2.56 Å. At a charge of +3, it has 2 O at 1.43 to 1.50 Å, where O had 2 In at 2.11 to 2.26 Å, 2 Sn at 2.11 to 2.23 Å and 1 O at 2.56 Å (of which 2 In are now 2.39 to 2.59 Å away, 2 Sn are now 2.39 to 3.93 Å away and 1 O is now 3.45 Å away), and lies 1.5 Å off the site.", "At a charge of +1 it or the atoms near it can rearrange, but the best such structure that was found didn't come out stable: it has 1 O at 1.56 Å, 2 In at 2.14 to 2.23 Å and 1 Sn at 2.21 Å, where O had 2 In at 2.11 to 2.26 Å, 2 Sn at 2.11 to 2.23 Å and 1 O at 2.56 Å (of which 1 Sn is now 2.72 Å away and 1 O is now 2.85 Å away), and lies 0.4 Å off the site, and one O atom has moved 1.0 Å towards the defect's site.", "These energies put the crystal 40 meV per atom above its competing phases of other formulas, so it is taken as level with them, which narrows the chemical potentials' range or fixes them.", "At a charge of −1 the defect can capture a hole from the valence-band top, which frees 1.62 eV. The energy that the atoms then give to phonons is uncertain, since before they move the captured carrier may lie partly in a band, so it isn't given, and nor is what follows from it. Any error in HSE06's gap passes into these energies. This capture is at the level (0/−1), 1.62 eV above the valence-band top and 1.12 eV below the conduction-band bottom. That isn't among the levels above, since the state at a charge of 0 didn't come out stable. In that state, with one unpaired electron and 54% of the atoms' spin on one N, it has 2 In at 2.12 to 2.30 Å, 2 Sn at 2.13 to 2.22 Å and 1 O at 2.64 Å, where O had 2 In at 2.11 to 2.26 Å, 2 Sn at 2.11 to 2.23 Å and 1 O at 2.56 Å. The hole is taken from its band's edge, though by this method it first traps itself in this crystal, by 0.64 eV, which would lower the zero-phonon line by as much.", "N₂ and O₂ are taken as no richer than at 1000 K and 1 bar, and all else is at 0 K. With the Fermi level near enough to the valence-band top its energy is below zero, so it would form until it had pushed the Fermi level back.", "Another form of this crystal is 1 meV per atom lower, so this one may be unstable to a distortion that this supercell can't hold.", "With two or more holes, this defect may have a lower structure than the search found, since the atoms around it can then bond or move in more ways than were tried. So the values that this is likeliest to change aren't given, and the others are for the structures that were found."]}, "run_times": {"this_property": ["Our DFT code, r²SCAN single point, 7 runs: from 17 s (19 atoms, 48 k-points) to 2.5 min (76 atoms, 1 k-point, spin-polarised) on 4 vCPUs, summing to 7.8 min.", "Our DFT code, HSE06 single point with band energies (19 atoms, 48 k-points, bands at 1 k-point): 2.6 min on 16 vCPUs (AMD EPYC).", "Our DFT code, r²SCAN single point with band energies (19 atoms, 100 k-points, bands at 4 k-points): 13 s on 16 vCPUs (AMD EPYC).", "Our DFT code, r²SCAN DFPT Γ-point phonons, permittivity and Born charges with their ground state (19 atoms, 75 k-points, further k-points of its own for the field's response): 5.1 min on 16 vCPUs (AMD EPYC).", "pydefect, finite-size charge corrections, 20 runs: 2 to 3 s each on 4 vCPUs, summing to 48 s.", "Its runs, timed or not, include those on the perfect crystal, and any on an element, but not those behind its hull of competing phases."]}}